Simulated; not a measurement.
{"formula": "SrFe4O8", "space_group": "P-1", "property": "magnetic ground state among collinear orders", "method": {"name": "r²SCAN+U (U = 2.5 eV on Fe)", "program": "dft", "known_error": "On oxides and halides with a U in our tests, it told rightly whether a magnet has a net moment or is an antiferromagnet in 158 of 184, missed measured ordered moments by 0.3 μB on average, and gave an order to 10 of 11 that really have none. Its competing phases and elements may have used any of our builds. Put on one zero, their energies agreed within 0.13 meV per atom in nine of ten, but about one magnetic run in fifty ended in another state."}, "notes": ["The moments are spins alone, and a site's is that within a sphere whose radius is about 0.4 of its atom's shortest bond.", "A label such as Fe4 counts that element's sites, in the structure's order.", "In our tests on oxides, the gap in r²SCAN with a U missed measured ones by 0.5 eV on average, and was about as often too wide as too narrow."], "caution": "Some of these results are doubtful; see the notes after them.", "structure": {"cell": {"a": 5.832, "b": 5.946, "c": 6.798, "alpha": 65.11, "beta": 65.23, "gamma": 60.85}, "sites": [["Sr", "1a", 0, 0, 0], ["Fe", "1b", 0, 0, 0.5], ["Fe", "1f", 0.5, 0, 0.5], ["Fe", "1g", 0, 0.5, 0.5], ["Fe", "1h", 0.5, 0.5, 0.5], ["O", "2i", 0.2136, 0.1979, 0.3297], ["O", "2i", 0.2157, 0.7014, 0.3244], ["O", "2i", 0.2602, 0.2821, 0.6695], ["O", "2i", 0.2621, 0.7851, 0.6711]], "relaxed_in": "r²SCAN+U (U = 2.5 eV on Fe)", "starting_structure": "a guess, made by putting other elements into another crystal's structure, and relaxing or resizing it with learned potentials"}, "values": {"magnetic_order": "ferrimagnetic", "kind_of_order_is_decided_in_this_method": true, "net_moment_μB_per_formula_unit": 0.0, "site_moments_μB": {"Fe4": 4.01, "Fe1": 3.26, "Fe2": -3.95, "Fe3": -3.31, "O1": -0.19, "O2": 0.18}, "list_of_orders_from_another_structure_or_filling": [{"order": "spins opposed in all of the Fe–Fe pairs at 2.94 Å, none at 2.99 Å, none at 6.17 Å and all at 6.22 Å", "energy_meV_per_magnetic_atom": -59}, {"order": "the ground state's order (spins opposed in all of the Fe–Fe pairs at 2.94 Å, none at 2.99 Å, all at 6.17 Å and none at 6.22 Å)", "energy_meV_per_magnetic_atom": -58}, {"order": "spins opposed in half of the Fe–Fe pairs at 2.94 Å, half at 2.99 Å, half at 6.17 Å and half at 6.22 Å", "energy_meV_per_magnetic_atom": -40}, {"order": "spins opposed in half of the Fe–Fe pairs at 2.94 Å, all at 2.99 Å, half at 6.17 Å and all at 6.22 Å", "energy_meV_per_magnetic_atom": -16.6}, {"order": "parallel spins", "energy_meV_per_magnetic_atom": 0}]}, "ground_state": {"method": "r²SCAN+U", "program": "dft", "energy_above_hull_meV_per_atom": 126}, "notes_on_the_results": {"notes": ["By their coarse meshes of k-points, the list's energies can be several meV off.", "The runs in the list of orders had another structure, spin state or filling of the orbitals than the ground state, so their energies don't measure the coupling of its spins.", "The crystal's relaxation began in space group R-3m with 13 atoms in the primitive cell, and didn't keep that symmetry.", "Its opposed Fe moments are equal, as in an antiferromagnet, and it counts as ferrimagnetic only because no symmetry relates their sites. Spins are opposed in all of the Fe1–Fe2 pairs at 2.92 Å and in all of the Fe3–Fe4 pairs at 2.92 Å.", "This is the lowest state found from 27 collinear starts. The list's distances and energies, per Fe, are from rougher runs with fewer k-points, on one structure from earlier in the search, far from the final one. With the two compared states relaxed and with the full k-points, this state lies 66 meV per Fe below parallel spins. The order that is lowest in the list ends 46 meV per Fe above this one. It seems to lack the change of structure that this one has. So that difference may be no coupling of the spins, and the pattern of the opposed spins is in doubt. The list leaves out further states, from −27 up.", "Parallel spins gain 45 meV per Fe by a distortion that changes the crystal's symmetry, to which an opposed order led, and the comparison allows for that.", "The electrons with a U may settle in several states, and this is the lowest that a search found in this cell."]}}